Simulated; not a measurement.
{"formula": "ScRuZn", "space_group": "I4mm", "property": "relaxed structure and formation energy", "method": {"name": "r²SCAN", "program": "dft", "known_error": "On alloys and other crystals with few anions or none in our tests, it missed measured formation enthalpies by 0.05 eV per atom and volumes by 1.5% on average. Its competing phases and elements may have used any of our builds. Put on one zero, their energies agreed within 0.13 meV per atom in nine of ten, but about one magnetic run in fifty ended in another state."}, "notes": ["A learned potential took the relaxation's first steps, and DFT finished it. No distortion of lower symmetry was looked for, except any that an order of spins or orbitals brings, so the crystal may be unstable against one.", "The hull is built from a list of measured and predicted phases of these elements, in the same method. Most of those were relaxed by a learned potential and then loosely by DFT, which in a few left the potential's cell as it was.", "In our tests the cohesive energies of 22 transition metals missed by 0.4 eV per atom on average, and a compound carries its elements' errors in proportion.", "The states at the Fermi level are averaged over about 0.1 eV.", "The formation energy is relative to hcp Sc (ferromagnetic in r²SCAN, unlike the real metal; the moments lower that metal by about 40 meV per Sc atom), hcp Ru and hcp Zn.", "Our list of phases has no other structure of this formula, so none was compared."], "structure": {"cell": {"a": 3.277, "c": 8.855}, "sites": [["Sc", "2a", 0, 0, 0], ["Ru", "2a", 0, 0, 0.3343], ["Zn", "2a", 0, 0, 0.6905]], "relaxed_in": "r²SCAN", "before_relaxation": {"source": "a calculated one from the Alexandria database", "space_group": "I4mm", "cell": {"a": 3.315, "c": 8.837}, "sites": [["Sc", "2a", 0, 0, 0], ["Ru", "2a", 0, 0, 0.3349], ["Zn", "2a", 0, 0, 0.6881]]}}, "values": {"formation_energy_eV_per_atom": -0.417, "energy_above_hull_meV_per_atom": 65, "cohesive_energy_eV_per_atom": 4.35, "band_gap_eV": 0.0, "states_at_fermi_level_per_eV_per_atom": 0.61, "unenhanced_sommerfeld_coefficient_mJ_per_K2_per_mol_of_atoms": 1.44, "density_g_per_cm3": 7.38, "volume_Å3_per_atom": 15.85, "magnetic_order": "none", "dimensions_of_bonding": 3, "is_polar": true, "nearest_neighbours_Å": {"Ru–Zn": 2.64, "Sc–Zn": 2.74}, "neighbours": {"Sc": "5 Zn (1 at 2.74 and 4 at 2.87 Å), 5 Ru (4 at 2.74 and 1 at 2.96 Å) and 4 Sc at 3.28 Å", "Ru": "5 Zn (4 at 2.64 and 1 at 3.15 Å) and 5 Sc (4 at 2.74 and 1 at 2.96 Å)", "Zn": "5 Ru (4 at 2.64 and 1 at 3.15 Å) and 5 Sc (1 at 2.74 and 4 at 2.87 Å)"}, "shortest_distances_of_other_pairs_Å": {"Ru–Ru": 3.28, "Zn–Zn": 3.28}, "lowest_mixture_of_other_formulas": [{"formula": "ScRuZn2", "space_group": "I4/mmm", "share_of_atoms": 0.615, "formation_energy_eV_per_atom": -0.438, "structure_is_from": "Alexandria"}, {"formula": "Sc6Ru5Zn", "space_group": "Immm", "share_of_atoms": 0.308, "formation_energy_eV_per_atom": -0.591, "structure_is_from": "Alexandria"}, {"formula": "ScRu2", "space_group": "P6_3/mmc", "share_of_atoms": 0.077, "formation_energy_eV_per_atom": -0.404, "structure_is_from": "the Materials Project"}], "energy_above_that_mixture_meV_per_atom": 65}, "notes_on_the_results": {"notes": ["No lower state came from starting with parallel or opposed spins."]}, "run_times": {"relaxation_and_ground_state": ["The learned potential PET-MAD, first guess at the structure, which DFT may not use (3 atoms): 13 s on 4 vCPUs (AMD EPYC).", "r²SCAN single point, 9 runs: from 7 s (3 atoms, 784 k-points, light settings) to 51 s (6 atoms, 400 k-points, spin-polarised, light settings) on 4 vCPUs (Intel Xeon), summing to 3.2 min.", "r²SCAN relaxation (3 atoms, 864 k-points, 6 steps): 23 s on 4 vCPUs (Intel Xeon).", "r²SCAN relaxation (3 atoms, 4,608 k-points, 5 steps): 15 s on 16 vCPUs (Intel Xeon).", "r²SCAN single point with band energies (3 atoms, 864 k-points, bands at 348 k-points): 21 s on 4 vCPUs (Intel Xeon).", "Together these used 21 vCPU-minutes."]}}